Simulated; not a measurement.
{"formula": "NaCaVCl6", "space_group": "P-31c", "property": "electric field gradients and quadrupole couplings", "method": {"name": "r²SCAN+U+rVV10 (U = 1 eV on V)", "program": "dft", "known_error": "In our tests on 74 crystals, none a known magnet or with a U, 83 quadrupole couplings lay typically 10% from the measured ones, but small ones can be far off, and in four salts with nearly degenerate d orbitals Fe's Mössbauer splittings were mostly 1.6 to 3 times too large."}, "notes": ["The gradients are for atoms at rest. Vzz is the tensor's principal value of largest size. A coupling is the size of eQVzz/h, for the isotope's tabulated quadrupole moment Q (Stone, IAEA, INDC(NDS)-0833, 2021).", "The gradients are those of the magnetic state, whose order, uneven filling of the orbitals or slight distortion can give a site a gradient or an asymmetry that the structure's symmetry forbids. Where it makes a site's atoms differ, the largest is given. An NQR line leaves out the hyperfine field of that order, which would split it.", "The remaining notes are on the crystal's structure and ground state.", "In our tests on five chlorides and bromides, the gap in r²SCAN with a U was up to 1.5 eV too narrow.", "r²SCAN+U+rVV10 can choose the wrong magnetic order, or give one to a crystal that really has none."], "caution": "The crystal's structure or ground state is in some doubt; see the notes after the results.", "structure": {"cell": {"a": 6.613, "c": 11.656}, "sites": [["Na", "2b", 0, 0, 0], ["Ca", "2c", "1/3", "2/3", 0.25], ["V", "2d", "2/3", "1/3", 0.25], ["Cl", "12i", 0.0364, 0.3714, 0.631]], "relaxed_in": "r²SCAN+U+rVV10 (U = 1 eV on V)", "starting_structure": "a calculated one from the Alexandria database"}, "values": {"sites": {"Na": {"Vzz_1e21_V_per_m2": 0.0}, "Ca": {"Vzz_1e21_V_per_m2": 1.28, "asymmetry": 0.0, "isotope": "43Ca", "quadrupole_coupling_size_MHz": 1.27, "highest_NQR_line_MHz": 0.271}, "V": {"Vzz_1e21_V_per_m2": 7.33, "asymmetry": 0.0, "isotope": "51V", "quadrupole_coupling_size_MHz": 9.22, "highest_NQR_line_MHz": 1.98}, "Cl": {"Vzz_1e21_V_per_m2": 8.77, "asymmetry": 0.62, "Vzz_axis": "towards a neighbouring V", "isotope": "35Cl", "quadrupole_coupling_size_MHz": 17.3, "highest_NQR_line_MHz": 9.19}}}, "ground_state": {"method": "r²SCAN+U+rVV10", "program": "dft", "energy_above_hull_meV_per_atom": 12, "magnetic_order": "ferromagnetic", "kind_of_order_is_decided_in_this_method": false}, "notes_on_the_results": {"notes": ["By Löwdin's projections, Cl's p orbital along the axis of Vzz holds 1.75 electrons, and the two across it 1.89 each on average. These counts move charge from anions to cations, so they compare only between sites with like neighbours, and to about 0.03 electron. In our tests an imbalance of under 0.2 electron followed the gradient poorly.", "At Na, Vzz is under 0.005 in size, and is counted as zero.", "The remaining notes are on the crystal's structure and ground state.", "The magnetic order is undecided, since the lowest states are too close to rank with confidence.", "The gap depends on the order: in r²SCAN+U+rVV10 and on the same k-points, another state, with opposed spins and no net moment, has a gap that is 0.12 eV wider.", "The electrons with a U may settle in several states, and this is the lowest that a search found in this cell."]}, "run_times": {"this_property": ["r²SCAN+U+rVV10 single point with electric field gradients (18 atoms, 144 k-points, spin-polarised): 44 s on 16 vCPUs (Intel Xeon).", "r²SCAN+U+rVV10 single point (18 atoms, 144 k-points, spin-polarised): 68 s on 16 vCPUs (Intel Xeon).", "Together these used 30 vCPU-minutes."]}}